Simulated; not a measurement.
{"formula": "C9H15NO4", "space_group": "P-1", "property": "band gap", "method": {"name": "HSE06, without phonons or spin–orbit coupling, but for the values that name the coupling", "program": "dft", "known_error": "In our tests on crystals of molecules or rare-gas atoms, HSE06's gap was 2 to 4.6 eV narrower than our G₀W₀'s and 3.8 narrower than one measured band gap, though 0.3 above one edge of absorption."}, "notes": ["Coordinates of k are in the reciprocal axes of the conventional cell."], "caution": "The crystal's structure or ground state is in some doubt; see the notes after the results.", "values": {"band_gap_eV": 5.14, "gap_type": "direct", "valence_top_at": "Γ", "conduction_bottom_at": "Γ", "least_direct_gap_eV": 5.14, "band_gap_with_spin_orbit_eV": 5.14}, "structure": {"cell": {"a": 6.215, "b": 8.517, "c": 9.077, "alpha": 100.28, "beta": 100.17, "gamma": 92.9}, "sites": [["C", "2i", 0.0207, 0.3441, 0.2921], ["C", "2i", 0.0999, 0.2231, 0.3705], ["C", "2i", 0.1207, 0.6946, 0.8505], ["C", "2i", 0.1056, 0.5139, 0.3481], ["C", "2i", 0.2004, 0.9498, 0.7892], ["C", "2i", 0.2328, 0.1207, 0.8752], ["C", "2i", 0.2896, 0.7533, 0.2881], ["C", "2i", 0.3756, 0.9079, 0.6953], ["C", "2i", 0.4293, 0.4931, 0.2195], ["H", "2i", -0.0251, 0.5938, 0.3596], ["H", "2i", 0.1014, 0.1444, 0.9393], ["H", "2i", 0.1289, 0.5593, 0.1351], ["H", "2i", 0.1491, 0.8113, 0.3212], ["H", "2i", 0.2317, 0.2015, 0.7943], ["H", "2i", 0.2173, 0.5288, 0.4577], ["H", "2i", 0.352, 0.7826, 0.6388], ["H", "2i", 0.367, 0.9827, 0.609], ["H", "2i", 0.3909, 0.1402, 0.9532], ["H", "2i", 0.3326, 0.797, 0.1908], ["H", "2i", 0.3818, 0.3652, 0.1852], ["H", "2i", 0.4282, 0.7737, 0.3829], ["H", "2i", 0.5377, 0.9297, 0.7685], ["H", "2i", 0.4539, 0.4804, 0.6728], ["H", "2i", 0.4995, 0.5365, 0.1314], ["O", "2i", 0.0111, 0.0691, 0.3075], ["O", "2i", 0.1687, 0.5987, 0.937], ["O", "2i", 0.2054, 0.85, 0.9026], ["O", "2i", 0.2436, 0.2403, 0.4857], ["N", "2i", 0.2315, 0.5781, 0.2403]], "relaxed_in": "r²SCAN+rVV10", "starting_structure": "a measured one from the Crystallography Open Database"}, "ground_state": {"method": "r²SCAN+rVV10", "program": "dft", "energy_above_hull_meV_per_atom": 152, "band_gap_eV": 4.26, "magnetic_order": "none"}, "notes_on_the_results": {"notes": ["The valence bands are as high at the zone-boundary point k = (0, 0.5, 0), to within 0.01 eV.", "The conduction bands are as low at the zone-boundary point k = (0.5, −0.5, 0), to within 0.01 eV.", "Spin–orbit coupling doesn't change the gap in r²SCAN on this structure, and so is taken not to change HSE06's.", "The remaining notes are on the crystal's structure and ground state.", "Its volume ends 9% smaller and its cell's a ends 8% shorter than in the measured structure from which it began. The calculation leaves out thermal and zero-point expansion."]}, "run_times": {"this_property": ["HSE06 single point with band energies (58 atoms, 12 k-points, bands at 7 k-points): 50 s on 16 vCPUs (Intel Xeon).", "r²SCAN single point, 2 runs (58 atoms): 7 s (24 k-points) and 22 s (96 k-points) on 16 vCPUs (Intel Xeon).", "r²SCAN single point with band energies, 2 runs (58 atoms, 24 k-points): 19 s (bands at 36 k-points) and 20 s (bands at 69 k-points) on 16 vCPUs (Intel Xeon).", "r²SCAN+SOC single point with band energies (58 atoms, 24 k-points, with a search for the band edges over many further k-points): 16 s on 16 vCPUs (AMD EPYC).", "Together these used 36 vCPU-minutes.", "Of these, the runs added for a study of the band edges with spin–orbit coupling (methods run: r²SCAN, r²SCAN+SOC) used 22 vCPU-minutes.", "A calculation may also rest on runs that weren't added for it."]}}